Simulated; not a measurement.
{"subject": "A step of wet etching: the Si–Ge bond of Si(GeH₃)(OH)₂–GeH₃, attacked in water by H₂O₂, as an oxidant, with no further water molecules", "context": "The cluster is a free molecule that stands for one site of SiGe, with no lattice to hold it. The etchant is met in peroxide baths. Clusters and etchants are crossed systematically, so this needn't be a workable etch, and one step's rate isn't a film's etch rate.", "cluster_smiles": "O[Si:1](O)([GeH3])[GeH3:2]", "etchant_smiles": "[OH:3][OH:4]", "numbered_atoms": "1 is the centre, 2 leaves it, and 3 or an atom like it attacks, and parts from 4. Protons on N, O, S and halogens are free to move, so the names are of the starting forms.", "total_charge": 0, "method": {"search": "A learned potential (OrbMol-v2), with a correction for the solvent that we fitted to DFT, searched at random for the complexes, intermediates and saddles, with protons passing directly or by way of the other molecules. It kept only paths on which the named etchant breaks the named bond, though a water may bind the centre too, and which leave the cluster's other bonds whole. So an attack by another of the molecules, on another bond or on a capping group may be faster. Most of that search ran on a quicker network that we taught to copy the potential, which then refined the lowest. All structures are closed shells, so no path by way of radicals, or of the solid's own electrons and holes, was searched.", "structures_and_vibrations": "B3LYP-D4 in PySCF, in a C-PCM continuum of water with SMD's radii (but at least 2 Å for metals), then converged the lowest candidates, followed each saddle downhill to both its ends by relaxations in short steps, and gave the vibrations, by differences of its forces. Its basis is def2-SVP on H to F, and def2-TZVP on heavier atoms without the main groups' f functions, with diffuse functions on N, chalcogens and halogens. Every structure, vibration and energy here is from DFT or beyond. ", "energies": "Final energies are single points by PySCF, in the def2-TZVPD basis with density fitting, in SMD's continuum of water at 25 °C, with SMD18's radii for Br and I and at least 2 Å for each metal. Elements past Kr have def2's scalar-relativistic core potentials, and there is no other relativity, no spin–orbit coupling and no counterpoise correction. The second continuum is C-PCM, with 1.2 times the van der Waals radii (1.32 Å for H, and at least 2.4 Å for metals) and no surface tensions. The values in a vacuum are on the same structures. There most ions with two or more negative charges don't bind their last electrons, which only the basis holds in. CCSD(T) is a composite estimate of its basis limit in a vacuum, with ωB97M-V's solvation energy added: Hartree–Fock in quadruple zeta, MP2's correlation extrapolated from triple and quadruple zeta (both by PySCF), and Psi4's DLPNO-CCSD(T) less its local MP2 in triple zeta, with its normal cut-offs, but for a tight one on pairs and looser ones on triples. The bases are jun-cc-pV(n+d)Z for H, B to F and Al to Cl, cc-pwCVnZ for the d block, and aug-cc-pwCVnZ less its highest diffuse shell for the heavier p block, with core potentials from Cu on. The d block's outer cores and the heavier p block's d shells are correlated, and other cores are frozen. On 14 small reactions of ours, the local approximation was 0.014 eV (0.6% of their mean size) from canonical CCSD(T) on average, and at most 0.04 eV (3%), and bound every complex a little too weakly.", "charges_and_bond_orders": "Charges, Wiberg's bond orders (both in intrinsic atomic orbitals) and frontier levels are ωB97M-V's in SMD. Atoms are numbered by their lines in that point's own structure, and angles are in degrees.", "free_energies": "A free energy adds to each method's energy the zero-point and thermal terms of a rigid rotor and harmonic oscillator, with Grimme's free-rotor entropy for soft modes, at 1 mol/L. Each state is the lowest arrangement that was found for it, with no symmetry number or entropy of conformers, so values are for one bond. Changes of conformer and of hydrogen bonds, the moves of protons away from an intermediate's centre or within the reactants' and products' complexes, and a metal's uptake of water are all taken to be fast.", "barriers_and_rates": "The barrier is the largest rise in free energy along the path, from the separate reactants, their complex, or any intermediate that is reached before that rise's top. B3LYP-D4, with estimated thermal terms, judges which minima off the path are so reached. But where such a minimum seemed deep enough to raise the barrier, and its way in lay within about 30 kJ/mol of that top, ωB97M-V at 25 °C settles it for all methods. Every method's barrier is along the path that is lowest by ωB97M-V, which needn't be its own lowest. Rates are Eyring's, with no tunnelling or recrossing. The continuum is that of pure water at 25 °C at every temperature, which is a rough stand-in for a hot or concentrated bath, and its own entropy is counted in the energy. Bringing molecules together costs a gas's entropy here, so a barrier from the separate reactants probably grows too fast with temperature, by roughly 15 kJ/mol in 100 K, and these rates give no reliable activation energy."}, "known_errors": "These calculations missed their check against measurements, in every method. On 31 measured rates of molecules in water, ωB97M-V's barriers are 13 kJ/mol (17%) off on average, which is over a hundredfold in rate. It orders 49 of 53 clearly different pairs of molecules' rates rightly, but its differences are about as far off as the measured ones are large. Against 19 etch rates of Si, Ge and their compounds, each taken as one site's barrier, it's 27 kJ/mol (30%) off, and orders only 16 of 21 clear pairs rightly, so it doesn't predict selectivities. Its 22 activation energies are 30 kJ/mol (51%) too low on average. No molecule tested an oxidation, fluoride's attack on Si, or any bond of Si or Ge but Si–O, and nothing tested HfO₂, ZrO₂, a low-k film or any III–V compound but AlN. For bonds of Ge, ωB97M-V rightly makes SiGe slower than Si in TMAH, but with a barrier 40 kJ/mol (46%) too high. That of Ge in H₂O₂ is 57 (83%) too high, which wrongly makes it slower than Si there, though it really etches far faster. In our oxidations by peroxides, ωB97M-V is on average 14 kJ/mol (about 12% of the barrier) above CCSD(T) at 100 highest saddles whose O–O is over 1.7 Å, by up to 49, but on average level with it at 292 shorter ones. So a barrier with a long O–O is probably too high, and its choice between two mechanisms with unlike O–O lengths is unreliable. The products' complex is the lowest oxidised form that was found, which may lie further steps beyond the last saddle. In our own tests, three new searches in place of the one, with an earlier and less thorough way of following them up, moved 102 barriers by 4 kJ/mol (6%) on average, 13 of them by over 10, and by at most 26. Converging and vibrating the structures again in a triple-zeta basis on every atom moved 21 smaller cases' barriers by 1.2 kJ/mol (1.4%) on average, and by at most 4. The forces leave out the grid's response. Adding it, on a finer grid, moved 34 structures' free energies by 0.3 kJ/mol on average (0.4% of a typical barrier), and by at most 3.", "separate_reactants": {"about": "The zero of every level is the cluster alone at 1 mol/L, and the etchant together with its waters at 1 mol/L, each in the continuum.", "cluster": {"centre": "Si2", "centre's_charge": 1.14, "centre's_neighbours": [{"atoms": "Si2–Ge5", "group": "GeH₃, which leaves", "length_ang": 2.399, "bond_order": 0.91, "charge": 0.15}, {"atoms": "Si2–O1", "group": "OH", "length_ang": 1.664, "bond_order": 0.75, "charge": -0.91, "hydrogen_bonds_accepted": 0, "angle_from_the_leaving_atom": 110}, {"atoms": "Si2–O3", "group": "OH", "length_ang": 1.664, "bond_order": 0.75, "charge": -0.91, "hydrogen_bonds_accepted": 0, "angle_from_the_leaving_atom": 110}, {"atoms": "Si2–Ge4", "group": "GeH₃", "length_ang": 2.386, "bond_order": 0.94, "charge": 0.19, "angle_from_the_leaving_atom": 115}], "highest_filled_eV": -9.09, "lowest_empty_eV": 0.843}, "etchant_with_its_waters": {"molecules": "H₂O₂", "highest_filled_eV": -11.166}}, "mechanism": "oxidation in one step", "lowest_path_found": [{"point": "the reactants' complex", "molecules": "Ge₂SiH₈O₂ + H₂O₂", "free_energy_at_25_C_kJ_per_mol": {"ωB97M-V": 25.2, "PBE0-D3(BJ)": 22.1, "r²SCAN-D4": 20.3, "LC-ωPBE-D3(BJ)": 27.7, "ωB97M-V in C-PCM": 24.5}, "energy_without_thermal_terms_by_ωB97M-V_kJ_per_mol": -23.2, "centre": "Si2", "centre's_charge": 1.15, "centre's_neighbours": [{"atoms": "Si2–Ge5", "group": "GeH₃, which leaves", "length_ang": 2.393, "bond_order": 0.93, "charge": 0.19}, {"atoms": "Si2–O1", "group": "OH", "length_ang": 1.681, "bond_order": 0.69, "charge": -0.88, "hydrogen_bonds_accepted": 1, "angle_from_the_leaving_atom": 112}, {"atoms": "Si2–O3", "group": "OH", "length_ang": 1.654, "bond_order": 0.78, "charge": -0.91, "hydrogen_bonds_accepted": 0, "angle_from_the_leaving_atom": 107}, {"atoms": "Si2–Ge4", "group": "GeH₃", "length_ang": 2.4, "bond_order": 0.9, "charge": 0.15, "angle_from_the_leaving_atom": 114}]}, {"point": "saddle 1", "what": "Between the two ends of its descents, Si2–O7 forms, Ge5–O7 forms, Si2–Ge5 breaks, O6–O7 breaks and H17 moves from O7 to O6.", "unstable_mode_per_cm": "545i", "that_mode_mostly_changes": ["O6–O7", "Ge5–O7", "Si2–O7"], "free_energy_at_25_C_kJ_per_mol": {"ωB97M-V": 132.9, "PBE0-D3(BJ)": 111.7, "r²SCAN-D4": 69.2, "LC-ωPBE-D3(BJ)": 159.8, "ωB97M-V in C-PCM": 134.3}, "energy_without_thermal_terms_by_ωB97M-V_kJ_per_mol": 89.4, "centre": "Si2", "centre's_charge": 1.27, "centre's_neighbours": [{"atoms": "Si2–Ge5", "group": "GeH₃, which leaves", "length_ang": 2.535, "bond_order": 0.65, "charge": 0.19}, {"atoms": "Si2–O1", "group": "OH", "length_ang": 1.661, "bond_order": 0.74, "charge": -0.9, "hydrogen_bonds_accepted": 0, "angle_from_the_leaving_atom": 122}, {"atoms": "Si2–O3", "group": "OH", "length_ang": 1.659, "bond_order": 0.74, "charge": -0.91, "hydrogen_bonds_accepted": 0, "angle_from_the_leaving_atom": 118}, {"atoms": "Si2–Ge4", "group": "GeH₃", "length_ang": 2.433, "bond_order": 0.83, "charge": 0.14, "angle_from_the_leaving_atom": 92}, {"atoms": "Si2–O7", "group": "OH(O)", "length_ang": 1.949, "bond_order": 0.36, "charge": -0.43, "hydrogen_bonds_accepted": 0, "angle_from_the_leaving_atom": 71}], "other_changing_bonds": [{"atoms": "Ge5–O7", "length_ang": 2.653, "bond_order": 0.15}, {"atoms": "O6–O7", "length_ang": 1.7, "bond_order": 0.73}]}, {"point": "the products' complex", "molecules": "Ge₂SiH₈O₃ + H₂O", "free_energy_at_25_C_kJ_per_mol": {"ωB97M-V": -460.8, "PBE0-D3(BJ)": -442.9, "r²SCAN-D4": -455.6, "LC-ωPBE-D3(BJ)": -453.5, "ωB97M-V in C-PCM": -454.6}, "energy_without_thermal_terms_by_ωB97M-V_kJ_per_mol": -508.4, "centre": "Si2", "centre's_charge": 1.59, "centre's_neighbours": [{"atoms": "Si2–Ge5", "group": "GeH₃(O), which leaves", "length_ang": 3.211, "bond_order": 0, "charge": 0.83}, {"atoms": "Si2–O1", "group": "OH", "length_ang": 1.642, "bond_order": 0.75, "charge": -0.94, "hydrogen_bonds_accepted": 0}, {"atoms": "Si2–O3", "group": "OH", "length_ang": 1.651, "bond_order": 0.74, "charge": -0.91, "hydrogen_bonds_accepted": 0}, {"atoms": "Si2–Ge4", "group": "GeH₃", "length_ang": 2.389, "bond_order": 0.86, "charge": 0.09}, {"atoms": "Si2–O7", "group": "O(Ge)", "length_ang": 1.63, "bond_order": 0.77, "charge": -0.99, "hydrogen_bonds_accepted": 0}]}], "barrier": {"at_25_C_kJ_per_mol": {"ωB97M-V": 132.9, "PBE0-D3(BJ)": 111.7, "r²SCAN-D4": 69.2, "LC-ωPBE-D3(BJ)": 159.8, "ωB97M-V in C-PCM": 134.3}, "range_over_the_methods_kJ_per_mol": 90.6, "that_range_as_percent_of_ωB97M-V's_barrier": 68, "by_ωB97M-V_it_runs": "from the separate reactants to saddle 1", "its_parts_by_ωB97M-V_kJ_per_mol": {"energy_in_a_vacuum": 86.4, "the_continuum": 2.9, "zero_point_energy": 1.5, "thermal_enthalpy": -0.2, "minus_T_times_entropy": 42.3}, "the_same_rise_by_the_structures'_B3LYP-D4_kJ_per_mol": 107.7}, "rates": [{"celsius": 25, "barrier_by_ωB97M-V_kJ_per_mol": 132.9, "log10_of_the_rate_per_second_with_1_mol_per_L_of_etchant": {"ωB97M-V": -10.5, "PBE0-D3(BJ)": -6.8, "r²SCAN-D4": 0.7, "LC-ωPBE-D3(BJ)": -15.2, "ωB97M-V in C-PCM": -10.7}, "log10_of_the_dilute_rate_constant_from_the_separate_reactants_by_ωB97M-V_L_per_mol_s": -10.5}, {"celsius": 80, "barrier_by_ωB97M-V_kJ_per_mol": 140.8, "log10_of_the_rate_per_second_with_1_mol_per_L_of_etchant": {"ωB97M-V": -8.0, "PBE0-D3(BJ)": -4.8, "r²SCAN-D4": 1.5, "LC-ωPBE-D3(BJ)": -11.9, "ωB97M-V in C-PCM": -8.2}}], "net_reaction": {"about": "That bond's reaction with the neutral reagent, between separate molecules in the continuum with no explicit water, each at 1 mol/L but for water, which is pure. The path's own products may differ from these, as by taking up water. Against eight measured equilibria, ωB97M-V's net reactions are 28 kJ/mol (109%) too favourable for the four in which HF replaces a borate's OH, and 6 (47%) off on average for the rest.", "smiles": "OO + O[Si](O)([GeH3])[GeH3] >> O + O[Si](O)([GeH3])[O][GeH3]", "free_energy_at_25_C_kJ_per_mol": {"ωB97M-V": -470.1, "PBE0-D3(BJ)": -449.2, "r²SCAN-D4": -461.9, "LC-ωPBE-D3(BJ)": -463.4, "CCSD(T)": -476.9, "ωB97M-V in C-PCM": -467.3}, "energy_without_thermal_terms_by_ωB97M-V_kJ_per_mol": -485.3}, "starts_in_the_search": 10247, "series": ["Si–GeH₃, with OH or GeH₃ on the centre, in which what changes is the number of GeH₃ groups on the centre", "Si(GeH₃)–GeH₃, with H or OH on the centre, in which what changes is the number of OH groups on the centre", "Si(GeH₃)–GeH₃, with OH or F on the centre, in which what changes is the number of F groups on the centre", "M(OH)₂ with two M′H₃ groups, one of which leaves, in which what changes is the elements M and M′", "Si(GeH₃)(OH)₂–GeH₃ with each etchant"], "structures_ang": {"the separate cluster": ["O -1.335 -1.035 1.150", "Si -0.541 0.064 0.185", "O -1.574 1.255 -0.349", "Ge 1.015 1.164 1.622", "Ge 0.428 -1.064 -1.697", "H -1.884 -1.717 0.731", "H -2.167 1.060 -1.092", "H 0.290 1.842 2.804", "H 2.030 0.153 2.190", "H 1.793 2.245 0.845", "H 1.190 -0.071 -2.600", "H 1.421 -2.152 -1.238", "H -0.665 -1.744 -2.552"], "the reactants' complex": ["O -0.365 -1.390 0.570", "Si 0.441 -0.161 -0.245", "O -0.405 -0.005 -1.657", "Ge 0.287 1.837 1.076", "Ge 2.674 -0.797 -0.822", "O -3.037 -0.055 -0.655", "O -3.078 -1.267 0.119", "H -0.145 -1.561 1.500", "H -1.375 0.092 -1.533", "H -1.195 2.220 1.288", "H 0.994 3.019 0.377", "H 0.937 1.648 2.463", "H 2.681 -2.098 -1.653", "H 3.360 0.315 -1.642", "H 3.501 -1.030 0.459", "H -3.155 0.644 0.017", "H -2.121 -1.411 0.338"], "saddle 1": ["O -1.765 -0.945 0.062", "Si -0.357 -0.119 0.370", "O 0.364 -0.404 1.837", "Ge -1.362 2.026 0.921", "Ge 1.045 0.894 -1.483", "O 0.780 -3.115 0.165", "O 0.758 -1.515 -0.410", "H -1.709 -1.881 -0.189", "H 0.862 -1.230 1.949", "H -2.167 1.951 2.243", "H -2.333 2.496 -0.187", "H -0.299 3.136 1.093", "H 2.220 1.530 -0.714", "H 0.119 1.998 -2.036", "H 1.587 0.059 -2.659", "H 1.733 -3.137 0.369", "H 0.523 -1.745 -1.332"], "the products' complex": ["O -0.909 0.115 1.848", "Si 0.440 -0.504 1.146", "O 1.226 -1.172 2.435", "Ge -0.141 -2.127 -0.509", "Ge 1.342 1.708 -1.000", "O -2.468 1.339 -0.015", "O 1.384 0.648 0.483", "H -1.533 0.571 1.226", "H 2.098 -1.566 2.281", "H -0.848 -3.348 0.121", "H -1.107 -1.524 -1.553", "H 1.097 -2.646 -1.272", "H 2.765 2.266 -1.101", "H 0.962 0.805 -2.183", "H 0.291 2.797 -0.736", "H -1.884 1.957 -0.485", "H -2.713 0.681 -0.686"]}, "run_times": ["search by a learned potential (OrbMol-v2) plus a model of solvation, 3 runs (13 to 17 atoms): 92 to 1,023 s each on 16 vCPUs (AMD EPYC, Intel Xeon).", "convergence of saddles, with the descents to their ends, by B3LYP-D4 in C-PCM water, in PySCF (17 atoms): 512 s on 8 vCPUs (AMD EPYC).", "relaxation of the lowest candidates by B3LYP-D4 in C-PCM water, in PySCF, 2 runs (17 atoms): 275 to 387 s each on 8 vCPUs (AMD EPYC).", "vibrations by B3LYP-D4 in C-PCM water, in PySCF, 5 runs (13 to 17 atoms): 135 to 334 s each on 16 vCPUs (AMD EPYC, Intel Xeon).", "relaxation of the lowest candidates by B3LYP-D4 in C-PCM water, in PySCF, 4 runs (3 to 14 atoms): 17 to 197 s each on 4 vCPUs (AMD EPYC).", "search by a learned potential (OrbMol-v2) plus a model of solvation, 2 runs (3 to 4 atoms): 10 to 60 s each on 4 vCPUs (AMD EPYC).", "vibrations by B3LYP-D4 in C-PCM water, in PySCF, 2 runs (3 to 4 atoms): 7 to 13 s each on 4 vCPUs (AMD EPYC).", "def2-TZVPD single points in PySCF, in four functionals in SMD water, and in ωB97M-V also in C-PCM and a vacuum, 7 runs (3 to 17 atoms): 18 to 446 s each on 4 vCPUs (AMD EPYC, Intel Xeon)."]}